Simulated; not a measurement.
{"formula": "Mn13Cr3O32", "space_group": "C2/m", "property": "relaxed structure and formation energy", "method": {"name": "r²SCAN+U (U = 1.7 eV on Mn and 1 eV on Cr)", "program": "dft", "known_error": "On oxides and halides with a U in our tests, it missed measured formation enthalpies by 0.03 eV per atom and volumes by 1% on average. Its competing phases and elements may have used any of our builds. Put on one zero, their energies agreed within 0.13 meV per atom in nine of ten, but about one magnetic run in fifty ended in another state."}, "notes": ["A learned potential took the relaxation's first steps, and DFT finished it. No distortion of lower symmetry was looked for, except any that an order of spins or orbitals brings, so the crystal may be unstable against one.", "The hull is built from a list of measured and predicted phases of these elements, in the same method. Most of those were relaxed by a learned potential and then loosely by DFT, which in a few left the potential's cell as it was.", "The energies of the metals with a U, and of O₂, F₂ and Cl₂, each have a shift that is fitted to measured formation enthalpies.", "A label such as Mn1 counts that element's sites, in the structure's order.", "The formation energy is relative to Mn's fitted energy, Cr's fitted energy and O₂'s fitted energy.", "In our tests on oxides, the gap in r²SCAN with a U missed measured ones by 0.5 eV on average, and was about as often too wide as too narrow.", "r²SCAN+U can choose the wrong magnetic order, or give one to a crystal that really has none."], "caution": "Some of these results are doubtful; see the notes after them.", "structure": {"cell": {"a": 11.456, "b": 11.434, "c": 9.902, "beta": 125.19}, "sites": [["Mn", "2a", 0, 0, 0], ["Mn", "4f", 0.25, 0.25, 0.5], ["Mn", "4i", 0.2494, 0, -0.0001], ["Mn", "8j", 0.2493, 0.1247, 0.2493], ["Mn", "8j", 0.2498, 0.1251, 0.7501], ["Cr", "2b", 0, 0.5, 0], ["Cr", "4h", 0, 0.2506, 0.5], ["O", "4i", 0.1316, 0, 0.235], ["O", "4i", 0.1471, 0, 0.7648], ["O", "4i", 0.3519, 0, 0.2347], ["O", "4i", 0.3665, 0, 0.7645], ["O", "8j", 0.1316, 0.1104, 0.0142], ["O", "8j", 0.1331, 0.1402, 0.5155], ["O", "8j", 0.1338, 0.2506, 0.7361], ["O", "8j", 0.134, 0.3605, 0.5161], ["O", "8j", 0.1339, 0.39, 0.0154], ["O", "8j", 0.1473, 0.2501, 0.2649]], "relaxed_in": "r²SCAN+U (U = 1.7 eV on Mn and 1 eV on Cr)", "before_relaxation": {"source": "a calculated one from the Materials Project", "space_group": "C2/m", "cell": {"a": 11.712, "b": 11.701, "c": 10.123, "beta": 125.26}, "sites": [["Mn", "2a", 0, 0, 0], ["Mn", "4f", 0.25, 0.25, 0.5], ["Mn", "4i", 0.2494, 0, 0.0001], ["Mn", "8j", 0.25, 0.1245, 0.2498], ["Mn", "8j", 0.2499, 0.1251, 0.75], ["Cr", "2b", 0, 0.5, 0], ["Cr", "4h", 0, 0.2499, 0.5], ["O", "4i", 0.1325, 0, 0.2351], ["O", "4i", 0.1478, 0, 0.7649], ["O", "4i", 0.3525, 0, 0.2352], ["O", "4i", 0.3671, 0, 0.7656], ["O", "8j", 0.1322, 0.1098, 0.0149], ["O", "8j", 0.1332, 0.1404, 0.5155], ["O", "8j", 0.1334, 0.2501, 0.7351], ["O", "8j", 0.1332, 0.3596, 0.5156], ["O", "8j", 0.1337, 0.3905, 0.0155], ["O", "8j", 0.1479, 0.2499, 0.265]]}}, "values": {"formation_energy_eV_per_atom": -1.775, "energy_above_hull_meV_per_atom": 106, "band_gap_eV": 0.56, "density_g_per_cm3": 4.33, "volume_Å3_per_atom": 11.04, "magnetic_order": "ferromagnetic", "kind_of_order_is_decided_in_this_method": true, "net_moment_μB_per_formula_unit": 45.0, "dimensions_of_bonding": 3, "is_polar": false, "nearest_neighbours_Å": {"Mn–O": 1.9, "Cr–O": 1.91}, "neighbours": {"Mn1, Mn2, Mn3, Mn4 and Mn5": "6 O at 1.90 to 1.91 Å [MnO₆ octahedron, angles 82 to 98°]", "Cr1 and Cr2": "6 O at 1.91 to 1.92 Å [CrO₆ octahedron, angles 82 to 98°]", "O1, O2, O3, O5 and O10": "3 Mn at 1.91 Å", "O4, O6, O7, O8 and O9": "2 Mn at 1.90 to 1.91 Å and 1 Cr at 1.91 to 1.92 Å"}, "shortest_distances_of_other_pairs_Å": {"Mn–Mn": 2.85, "Mn–Cr": 2.86}, "lowest_mixture_of_other_formulas": [{"formula": "MnO2", "space_group": "P4_2/mnm", "share_of_atoms": 0.812, "formation_energy_eV_per_atom": -1.836, "structure_is_from": "the Materials Project"}, {"formula": "CrO2", "space_group": "P4_2/mnm", "share_of_atoms": 0.188, "formation_energy_eV_per_atom": -2.077, "structure_is_from": "the Materials Project"}], "energy_above_that_mixture_meV_per_atom": 106}, "notes_on_the_results": {"notes": ["Through its 6 O, Mn1 shares edges with 6 Mn. Through their 6 O, Mn2 and Mn5 each share edges with 4 Mn and 2 Cr. Through their 6 O, Mn3 and Mn4 each share edges with 5 Mn and 1 Cr. Through its 6 O, each Cr shares edges with 6 Mn.", "No other structure of this formula was found to lie lower.", "Occupations of the d shells' natural orbitals, out of 1 for each spin, with U = 1 eV on Cr and 1.7 eV on Mn: Mn1, majority 0.99 × 3, 0.52 × 2 and minority 0.32 × 2, 0.13, 0.10 × 2; Mn2, majority 0.99 × 3, 0.52 × 2 and minority 0.32 × 2, 0.13, 0.10 × 2; Mn3, majority 0.99 × 3, 0.52, 0.51 and minority 0.32 × 2, 0.13, 0.10 × 2; Mn4, majority 0.99 × 3, 0.52, 0.51 and minority 0.32 × 2, 0.13, 0.10 × 2. Other sites are left out.", "The electrons with a U may settle in several states, and this is the lowest that a search found in this cell.", "Whether the band gap is direct is left open, since the calculated cell is nearly 16 copies of a smaller one, whose bands it folds together."]}, "run_times": {"relaxation_and_ground_state": ["The learned potential PET-OMat, first guess at the structure, which DFT may not use (48 atoms): 8 s on 4 vCPUs (AMD EPYC).", "r²SCAN+U single point, 104 runs: from 11 s (48 atoms, 16 k-points, spin-polarised) to 7.4 min (96 atoms, 48 k-points, spin-polarised) on 16 vCPUs, summing to 90 min.", "r²SCAN+U search for the lowest filling of the orbitals, 2 runs (48 atoms, 9 k-points, spin-polarised, light settings): 31 s to 3.2 min each on 16 vCPUs (Intel Xeon).", "r²SCAN+U relaxation, 4 runs (spin-polarised): from 43 s (48 atoms, 32 k-points, 5 steps) to 6.7 min (96 atoms, 16 k-points, 5 steps) on 16 vCPUs, summing to 12 min.", "r²SCAN+U single point with band energies, 2 runs (48 atoms, 96 k-points, spin-polarised): 2.1 min (bands at 21 k-points) and 4.0 min (bands at 107 k-points) on 16 vCPUs (Intel Xeon).", "Together these used 30 vCPU-hours."]}}